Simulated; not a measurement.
{"formula": "Zn4TeSe2S", "space_group": "I-42m", "property": "vacancy", "of": {"defect": "Te vacancy", "charge": 0}, "method": {"name": "r²SCAN supercell, relaxed in a fixed cell", "program": "dft", "known_error": "In 25 pure metals the vacancy's energy was 0.3 eV from the measured one on average and up to 1.1 eV off, and five vacancies other than O's in compounds with a gap were 0.2 to 1.1 eV too low; no alloy or metallic compound was checked, and of magnetic compounds only two oxides, whose O vacancies were 0.3 and 0.9 eV too high."}, "notes": ["It is in a supercell of 64 atoms that repeats every 11.4 Å.", "In the compound the chemical potential of Te is at most its element's, and wherever it is lower, the vacancy costs less by as much.", "Only the neutral defect was calculated, though in a crystal with a gap a charged one may cost less.", "The values leave out spin–orbit coupling.", "The remaining notes are on the crystal's structure and ground state.", "The gap in r²SCAN is typically 20 to 30% too narrow, by our tests.", "With spin–orbit coupling a gap in r²SCAN is usually too narrow, so it needn't be nearer the real one than the gap without."], "values": {"formation_energy_with_its_atom_put_in_its_element_eV": 3.39, "the_same_with_no_atom_moved_eV": 4.32, "element_as": "trigonal Te (space group P3_121)", "change_of_net_moment_muB": 0.0}, "structure": {"cell": {"a": 5.711, "c": 11.396}, "sites": [["Zn", "8i", 0.2302, 0.2302, 0.3737], ["Te", "2a", 0, 0, 0], ["Se", "4d", 0, 0.5, 0.25], ["S", "2b", 0, 0, 0.5]], "relaxed_in": "r²SCAN", "starting_structure": "a calculated one from the Alexandria database"}, "ground_state": {"method": "r²SCAN", "program": "dft", "energy_above_hull_meV_per_atom": 22, "magnetic_order": "none"}, "notes_on_the_results": {"notes": ["Relaxing moves the nearest atoms: 4 Zn by between 0.73 Å inwards and 0.38 Å outwards. The only distance that shortens by 0.4 Å or more, to under 3.6 Å, is Zn–Zn, from 4.22 to 2.53 Å.", "The crystal's gap in r²SCAN is 1.88 eV, and the vacancy leaves no level deep in it, and no free electrons or holes. Its filled levels lie in the valence band or near it, so any electrons that it frees lie that low, which doesn't rule out a deep donor.", "A learned potential (PET-OMat) gave DFT its first guess. It also pushed the atoms around this vacancy to look for other minima, and the lowest that it reached in that way led DFT to the form that counts. Such a search can miss a still lower one. Also relaxed: the same site from its first guess, 0.40 eV higher (its largest move is Zn's 0.40 Å)."]}, "run_times": {"this_property": ["The learned potential PET-OMat, relaxations of a supercell with a vacancy (63 atoms, 1 defect position): 42 s on 16 vCPUs (AMD EPYC).", "r²SCAN relaxation in a fixed cell, 4 runs (9 k-points): from 33 s (63 atoms, 5 steps) to 89 s (63 atoms, 7 steps) on 16 vCPUs (Intel Xeon), summing to 3.9 min.", "r²SCAN single point, 7 runs (63 atoms): from 36 s to 78 s (both of those: 9 k-points, spin-polarised) on 16 vCPUs (Intel Xeon), summing to 6.8 min.", "r²SCAN single point, 3 runs: from 9 s (8 atoms, 72 k-points) to 84 s (63 atoms, 9 k-points) on 4 vCPUs (Intel Xeon), summing to 1.8 min.", "Together these used 3.2 vCPU-hours.", "Its runs, timed or not, include those on the perfect crystal, but not any shared ones behind its element's energy."]}}